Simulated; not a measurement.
{"formula": "Hf5Ga", "space_group": "Cmmm", "property": "orbital make-up of the electronic states", "method": {"name": "r²SCAN, with Löwdin's projections of the states", "program": "our DFT code", "known_error": "In our tests on 61 crystals, our DFT code and VASP agreed within 0.05 eV on a centre and 1 point on a share nine times in ten, but another choice of orbitals often changes a share by 10 to 60% of itself, and typically moves a centre by 0.1 eV, or by 0.3 for an early metal's d and 0.7 for a metal's p."}, "notes": ["Our DFT code projects the states on free atoms' orbitals, made orthogonal by Löwdin's method, and our own script averages over energy, so counts and shares are approximate.", "A shell's centre is the mean energy of the middle 80% of its filled states, over all its element's atoms, and its marks are the means around their 10% and 90% points. Its count includes its share of the bonds, so a formally empty shell has one too.", "Energies are from the Fermi level, and states are counted down to −17 eV. A shell may have gaps between its marks, so its centre is a mean and needn't be a level. Weight in a distant band can pull a mark far out, and the centre too.", "Densities of states are of both spins, and are converged to about 5%, except beside narrow peaks and in dips. Those at the Fermi level are averaged over about 0.1 eV, so beside a steep edge they take in its tail.", "The rest of the states lies in shells that aren't named, such as most elements' outer s, or in no orbital, as between the atoms. Most metals' empty p shells aren't projected on, so their neighbours' counts and shares take in part of that weight.", "These states are calculated without spin–orbit coupling, which would split Hf 5d."], "structure": {"cell": {"a": 4.349, "b": 13.277, "c": 4.311}, "sites": [["Hf", "2a", 0, 0, 0], ["Hf", "4i", 0, 0.3367, 0], ["Hf", "4j", 0, 0.1645, 0.5], ["Ga", "2c", 0.5, 0, 0.5]], "relaxed_in": "r²SCAN", "starting_structure": "a calculated one from the Alexandria database"}, "values": {"filled_shells": {"Hf 5d": {"electrons_per_atom": 3.0, "centre_eV": -1.68, "lower_mark_eV": -3.9, "upper_mark_eV": -0.3}, "Ga 4s": {"electrons_per_atom": 1.1, "centre_eV": -6.96, "lower_mark_eV": -8.1, "upper_mark_eV": -4.1}, "Ga 4p": {"electrons_per_atom": 2.5, "centre_eV": -2.64, "lower_mark_eV": -5.0, "upper_mark_eV": -0.9}}, "states_at_the_fermi_level_per_eV_per_atom": 0.98, "mean_states_per_eV_per_atom_in_ranges_from_the_fermi_level": {"−1.5 to 0 eV": 0.92, "−0.3 to 0 eV": 0.82, "0 to 0.3 eV": 1.07, "0 to 1.5 eV": 0.96}, "shares_at_the_fermi_level_percent": {"Hf 5d": 87, "Ga 4p": 4, "the rest": 9}, "states_at_the_fermi_level_per_eV_per_atom_of_its_element": {"Hf 5d": 1.02, "Ga 4s": 0.014, "Ga 4p": 0.23}}, "ground_state": {"method": "r²SCAN", "program": "our DFT code", "energy_above_hull_meV_per_atom": 96, "magnetic_order": "none"}, "notes_on_the_results": {"notes": ["Within 1.5 eV of the Fermi level the density of states, per eV and atom and averaged over about 0.1 eV, is highest (1.14) at +0.95 eV. It stays above half of that from −2.23 to +1.43 eV, which reaches beyond those 1.5 eV. Within 1.5 eV of the Fermi level it is lowest (0.44) at the upper end of that range."]}, "run_times": {"this_property": ["Our DFT code, r²SCAN single point with density of states (6 atoms, 648 k-points, 3,840-point k-mesh for the density of states): 55 s on 16 vCPUs (Intel Xeon)."]}}